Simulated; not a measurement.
{"formula": "BaPdSi", "space_group": "P2_1/c", "property": "band gap", "method": {"name": "HSE06, without phonons or spin–orbit coupling", "program": "dft", "known_error": "In our tests HSE06 closed several narrow gaps, of up to 0.3 eV, and an optical one of 0.75 eV. A zero can also be false where the real crystal has a lower symmetry."}, "structure": {"cell": {"a": 6.679, "b": 6.698, "c": 7.91, "beta": 118.8}, "sites": [["Ba", "4e", 0.1862, 0.1348, 0.3809], ["Pd", "4e", 0.3995, 0.6076, 0.3235], ["Si", "4e", 0.3094, 0.6464, 0.5827]], "relaxed_in": "r²SCAN", "starting_structure": "a guess, made by putting other elements into a known structure and scaling its cell"}, "values": {"band_gap_eV": 0.0}, "ground_state": {"method": "r²SCAN", "program": "dft", "energy_above_hull_meV_per_atom": 43, "band_gap_eV": 0.0, "magnetic_order": "none"}, "notes_on_the_results": {"notes": ["The remaining notes are on the crystal's structure and ground state.", "The crystal lies 43 meV per atom above another structure of this formula, one from the Materials Project in space group P2_13."]}, "run_times": {"this_property": ["HSE06 single point with band energies (12 atoms, 48 k-points, bands at 9 k-points): 33 s on 16 vCPUs (AMD EPYC)."]}}